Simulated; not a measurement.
{"material": "LaOs2Si2", "structure_type": "space group I4/mmm", "space_group": "I4/mmm (139)", "method": "Plane-wave PAW DFT, on a perfect, fully ordered crystal. r²SCAN, PBEsol and RPBE each relaxed it at 0 K within its space group, and searched its primitive cell for a lower electronic or magnetic state. Each keeps its own lattice. The main method is r²SCAN, whose lattice and moments any further method takes, with no such search. Spin–orbit coupling is left out unless it's named. Each film or square line is a flawless single crystal at 295 K, with the bulk's bands, and with walls that are assumed to scatter every electron diffusely. Grain boundaries, liners, surface states and confinement are left out, so the narrowest widths only show that model's limit. It's solved in the relaxation-time approximation, in which each state takes the transport time of the nearest patch of the Fermi surface in the bulk's full Boltzmann solution for scattering by phonons. A mean is over 192 evenly spread orientations, as for long grains in series.", "lab_check": "This model passed its lab check on elemental metals' films. With diffuse faces the main method differed from 16 measured rises in resistivity of thin single-crystal films, of 6 elemental metals and nearly all from one laboratory, by 39% on average (12 too low), where our limit for passing is 50%, and gave about half of the one magnet's. It differed from 12 less certain values by a factor of 1.5 on average. An earlier study of this model missed a stricter limit on more films. Lines are unchecked. No compound has a firm check.", "conventional_cell_by_method": {"r²SCAN": {"a_A": 4.2327, "c_A": 10.0238}, "PBEsol": {"a_A": 4.1894, "c_A": 9.9568}, "RPBE": {"a_A": 4.2562, "c_A": 10.1296}}, "primitive_cell_in_r²SCAN": {"vectors_A": [[-2.1163, 2.1163, 5.0119], [2.1163, -2.1163, 5.0119], [2.1163, 2.1163, -5.0119]], "fractional_sites": [["La", 0.0, 0.0, 0.0], ["Os", 0.75, 0.25, 0.5], ["Os", 0.25, 0.75, 0.5], ["Si", 0.3613, 0.3613, 0.0], ["Si", 0.6387, 0.6387, 0.0]]}, "largest_difference_from_a_fuller_solution_on_the_Cartesian_axes_at_5_to_20_nm_percent": {"r²SCAN": 0.8, "PBEsol": 1.1, "RPBE": 0.8, "r²SCAN with spin–orbit coupling": 0.8}, "widths_nm": [2, 3, 4, 5, 7, 10, 15, 20, 30, 50], "mean_resistivity_uohm_cm": {"r²SCAN": {"bulk": 21.7, "film": [65.3, 52.0, 44.9, 40.4, 35.2, 31.1, 27.8, 26.1, 24.5, 23.3], "line": [117.0, 85.3, 69.4, 59.8, 48.7, 40.3, 33.8, 30.5, 27.4, 25.0]}, "PBEsol": {"bulk": 19.5, "film": [57.1, 45.6, 39.4, 35.6, 31.1, 27.5, 24.7, 23.3, 21.9, 20.9], "line": [101.0, 74.1, 60.5, 52.2, 42.7, 35.5, 29.8, 27.1, 24.4, 22.3]}, "RPBE": {"bulk": 21.9, "film": [61.7, 49.5, 43.0, 38.9, 34.1, 30.3, 27.4, 25.9, 24.5, 23.4], "line": [108.0, 79.3, 64.9, 56.2, 46.2, 38.6, 32.7, 29.8, 27.0, 24.9]}, "r²SCAN with spin–orbit coupling": {"bulk": 24.3, "film": [67.5, 54.2, 47.2, 42.7, 37.5, 33.4, 30.2, 28.6, 27.1, 25.9], "line": [117.0, 86.6, 71.0, 61.5, 50.6, 42.4, 36.0, 32.9, 29.8, 27.5]}}, "least_and_most_of_the_orientations_tried_in_r²SCAN_uohm_cm": {"film": {"5 nm": [18.2, 54.3], "10 nm": [14.9, 40.5], "20 nm": [13.0, 33.4]}, "line": {"5 nm": [27.9, 80.3], "10 nm": [19.1, 53.1], "20 nm": [14.9, 39.3]}}, "by_top_face_in_r²SCAN_uohm_cm": {"(001), with the current along [100]": {"film": {"5 nm": 51.1, "10 nm": 39.7, "20 nm": 33.2}, "line": {"5 nm": 79.6, "10 nm": 52.6, "20 nm": 38.9}}, "(001), with the current at right angles to [100]": {"film": {"5 nm": 51.1, "10 nm": 39.7, "20 nm": 33.2}, "line": {"5 nm": 79.6, "10 nm": 52.6, "20 nm": 38.9}}, "(100), with the current along [010]": {"film": {"5 nm": 46.1, "10 nm": 37.0, "20 nm": 31.8}, "line": {"5 nm": 79.5, "10 nm": 52.6, "20 nm": 38.9}}, "(100), with the current at right angles to [010]": {"film": {"5 nm": 18.2, "10 nm": 14.9, "20 nm": 13.0}, "line": {"5 nm": 27.9, "10 nm": 19.1, "20 nm": 14.9}}, "(110), with the current along [1-11]": {"film": {"5 nm": 26.8, "10 nm": 20.9, "20 nm": 17.9}, "line": {"5 nm": 38.8, "10 nm": 26.7, "20 nm": 20.8}}, "(110), with the current at right angles to [1-11]": {"film": {"5 nm": 38.3, "10 nm": 30.4, "20 nm": 26.4}, "line": {"5 nm": 63.9, "10 nm": 42.9, "20 nm": 32.3}}, "(101), with the current along [010]": {"film": {"5 nm": 52.7, "10 nm": 39.5, "20 nm": 32.8}, "line": {"5 nm": 80.3, "10 nm": 53.1, "20 nm": 39.3}}, "(101), with the current at right angles to [010]": {"film": {"5 nm": 23.3, "10 nm": 18.5, "20 nm": 16.0}, "line": {"5 nm": 30.7, "10 nm": 22.4, "20 nm": 18.0}}, "(111), with the current along [1-10]": {"film": {"5 nm": 43.6, "10 nm": 35.5, "20 nm": 31.1}, "line": {"5 nm": 69.4, "10 nm": 48.3, "20 nm": 37.3}}, "(111), with the current at right angles to [1-10]": {"film": {"5 nm": 19.9, "10 nm": 16.4, "20 nm": 14.5}, "line": {"5 nm": 30.5, "10 nm": 21.2, "20 nm": 16.6}}}, "mean_resistivity_of_a_10_nm_line": {"range_across_methods_as_percent_of_their_mean": 18.0, "over_copper's_in_the_same_functional": {"r²SCAN": 4.96, "PBEsol": 4.42, "RPBE": 4.45, "r²SCAN with spin–orbit coupling": 5.22}}, "mean_resistivity_of_a_5_nm_line": {"range_across_methods_as_percent_of_their_mean": 16.0, "over_copper's_in_the_same_functional": {"r²SCAN": 4.12, "PBEsol": 3.64, "RPBE": 3.64, "r²SCAN with spin–orbit coupling": 4.24}}, "run_times": ["r²SCAN relaxation of the crystal, with a search for lower electronic states, in the DFT code (5 atoms): 429 s on 32 vCPUs (Intel Xeon).", "PBEsol relaxation of the crystal, with a search for lower electronic states, in the DFT code (5 atoms): 363 s on 32 vCPUs (AMD EPYC).", "RPBE relaxation of the crystal, with a search for lower electronic states, in the DFT code (5 atoms): 237 s on 32 vCPUs (AMD EPYC 9755).", "r²SCAN phonons and phonon-limited resistivity, in the DFT code (5 atoms): 1,314 s on 32 vCPUs (AMD EPYC).", "PBEsol phonons and phonon-limited resistivity, in the DFT code (5 atoms): 1,748 s on 32 vCPUs (Intel Xeon).", "RPBE phonons and phonon-limited resistivity, in the DFT code (5 atoms): 118 s on one H100.", "r²SCAN with spin–orbit coupling phonons and phonon-limited resistivity, in the DFT code (5 atoms): 15,564 s on 32 vCPUs (AMD EPYC)."]}